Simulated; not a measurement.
{"formula": "Pb4SBr6", "space_group": "Cm", "property": "relaxed structure and formation energy", "method": {"name": "r²SCAN+rVV10", "program": "dft"}, "notes": ["A learned potential took the relaxation's first steps, and DFT finished it. No distortion of lower symmetry was looked for, except any that an order of spins or orbitals brings, so the crystal may be unstable against one.", "The values with spin–orbit coupling rest on a further run, with no atom moved. All the others leave it out. In our tests on four compounds of Pb, formation energies lay 0.12 eV per atom below measured enthalpies on average without the coupling, and 0.03 below with it.", "The hull is built from a list of measured and predicted phases of these elements, in the same method. Most of those were relaxed by a learned potential and then loosely by DFT, which in a few left the potential's cell as it was.", "Without spin–orbit coupling, which lowers free atoms of Tl, Pb, Bi and Po, the cohesive energy is too high.", "A label such as Pb1 counts that element's sites, in the structure's order.", "The formation energy is relative to fcc Pb, orthorhombic S₈ and solid Br₂.", "Our list of phases has no other structure of this formula, so none was compared.", "Without spin–orbit coupling, the gap in r²SCAN+rVV10 of a halide of Tl or Pb is typically about 10% too narrow.", "With spin–orbit coupling a gap in r²SCAN+rVV10 is usually too narrow, so it needn't be nearer the real one than the gap without."], "structure": {"cell": {"a": 18.434, "b": 4.261, "c": 9.864, "beta": 119.98}, "sites": [["Pb", "2a", 0, 0, 0], ["Pb", "2a", 0.2341, 0, 0.5124], ["Pb", "2a", 0.4965, 0, 0.5158], ["Pb", "2a", 0.7419, 0, 0.9588], ["S", "2a", 0.7134, 0, 0.6636], ["Br", "2a", 0.0445, 0, 0.3503], ["Br", "2a", 0.098, 0, 0.8077], ["Br", "2a", 0.3737, 0, 0.059], ["Br", "2a", 0.422, 0, 0.7424], ["Br", "2a", 0.6305, 0, 0.1557], ["Br", "2a", 0.8604, 0, 0.3912]], "relaxed_in": "r²SCAN+rVV10", "before_relaxation": {"source": "a calculated one from the Alexandria database", "space_group": "Cm", "cell": {"a": 18.477, "b": 4.337, "c": 10.233, "beta": 118.93}, "sites": [["Pb", "2a", 0, 0, 0], ["Pb", "2a", 0.2292, 0, 0.5256], ["Pb", "2a", 0.4944, 0, 0.5209], ["Pb", "2a", 0.7352, 0, 0.9516], ["S", "2a", 0.7002, 0, 0.6604], ["Br", "2a", 0.0396, 0, 0.3489], ["Br", "2a", 0.093, 0, 0.8105], ["Br", "2a", 0.3646, 0, 0.0546], ["Br", "2a", 0.418, 0, 0.7512], ["Br", "2a", 0.6272, 0, 0.151], ["Br", "2a", 0.8612, 0, 0.4085]]}}, "values": {"formation_energy_eV_per_atom": -0.964, "energy_above_hull_meV_per_atom": 23, "cohesive_energy_eV_per_atom": 3.18, "band_gap_eV": 2.46, "gap_is_direct": false, "least_direct_gap_eV": 2.6, "density_g_per_cm3": 6.63, "volume_Å3_per_atom": 30.51, "magnetic_order": "none", "formation_energy_with_spin_orbit_eV_per_atom": -0.867, "band_gap_with_spin_orbit_eV": 2.09, "least_direct_gap_with_spin_orbit_eV": 2.2, "dimensions_of_bonding": 3, "is_polar": true, "nearest_neighbours_Å": {"Pb–S": 2.69, "Pb–Br": 3.0}, "neighbours": {"Pb1": "8 Br at 3.00 to 3.41 Å", "Pb2": "2 S at 2.73 Å (102° apart) and 2 Br at 3.03 and 3.05 Å [PbS₂Br₂, all to one side, with angles of 81, 91, 102 and 167°]", "Pb3": "7 Br at 3.04 to 3.31 Å [1 more Br at 3.90 Å]", "Pb4": "1 S at 2.69 Å and 5 Br (2 at 3.00, 2 at 3.14 and 1 at 3.46 Å) [1 more Br at 3.69 Å]", "S": "3 Pb (1 at 2.69 and 2 at 2.73 Å)", "Br1 and Br4": "4 Pb at 3.03 to 3.15 Å", "Br2": "5 Pb (2 at 3.14, 1 at 3.21 and 2 at 3.31 Å)", "Br3": "4 Pb (2 at 3.00 and 2 at 3.41 Å, the nearest two 90° apart)", "Br5": "3 Pb (2 at 3.00 and 1 at 3.46 Å, the nearest two 91° apart)", "Br6": "2 Pb at 3.04 Å (89° apart)"}, "lowest_mixture_of_other_formulas": [{"formula": "Pb3SBr4", "space_group": "P2_1/m", "share_of_atoms": 0.727, "formation_energy_eV_per_atom": -0.962, "structure_is_by_analogy": true}, {"formula": "PbBr2", "space_group": "Pnma", "share_of_atoms": 0.273, "formation_energy_eV_per_atom": -1.055, "structure_is_from": "the Materials Project"}], "energy_above_that_mixture_meV_per_atom": 23}, "notes_on_the_results": {"notes": ["Through its 0 to 2 S and 2 to 8 Br, each Pb shares faces with 0 to 2 Pb, edges with 0 to 6 Pb, and corners with 6 to 10 Pb.", "No moments survive from a start with parallel spins.", "The band gap is indirect, from the zone-boundary point k = (1, 0, −0.5) to the zone-boundary point k = (0, 0, 0.5). The least direct gap lies at the zone-boundary point k = (0, 0, 0.5). Here k is in the reciprocal axes of the conventional cell."], "on_the_method": {"known_error": "On compounds with a large volume per atom in our tests, it missed measured formation enthalpies by 0.06 eV per atom and volumes by 1.7% on average. Its competing phases and elements may have used any of our builds. Put on one zero, their energies agreed within 0.13 meV per atom in nine of ten, but about one magnetic run in fifty ended in another state."}}, "run_times": {"relaxation_and_ground_state": ["The learned potential PET-MAD, first guess at the structure, which DFT may not use (11 atoms): 9 s on 4 vCPUs (AMD EPYC).", "r²SCAN+rVV10 single point, 2 runs (11 atoms): 7 s (24 k-points) and 24 s (36 k-points, spin-polarised) on 4 vCPUs (Intel Xeon).", "r²SCAN+rVV10 relaxation, 2 runs (11 atoms): 11 s (36 k-points, 9 steps) and 12 s (120 k-points, 2 steps) on 16 vCPUs.", "r²SCAN+rVV10 single point with band energies, 2 runs (11 atoms, 36 k-points): 9 s (bands at 87 k-points) and 11 s (bands at 48 k-points) on 16 vCPUs.", "r²SCAN+rVV10 single point with band energies (11 atoms, 36 k-points, bands at 15 k-points): 17 s on 4 vCPUs (Intel Xeon).", "r²SCAN+rVV10+SOC single point with band energies, 2 runs (11 atoms, 24 k-points): 13 s (bands at 9 k-points) and 20 s (with a search for the band edges over many further k-points) on 16 vCPUs (Intel Xeon).", "Together these used 24 vCPU-minutes."]}}